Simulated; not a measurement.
{"formula": "Zn4As2Se", "space_group": "Cmcm", "property": "refractive index and optical absorption", "method": {"name": "r²SCAN by independent particles, moved to HSE06's gap, without excitons, local fields, phonons or spin–orbit coupling", "program": "dft", "known_error": "In our tests on 54 crystals with direct gaps over 1.2 eV, it missed the refractive index measured below the gap by 3% on average, while Abbe numbers were about a quarter too high, and absorption near the edge was often only half the measured."}, "notes": ["The onsets share the error of HSE06's gap. In our tests on 150 semiconductors to which it gave 1 to 4 eV, HSE06 missed the measured gap by 0.3 eV on average, and was up to about 1 eV too narrow in ionic ones."], "caution": "Some of these results are doubtful; see the notes after them.", "structure": {"cell": {"a": 6.636, "b": 11.193, "c": 7.981}, "sites": [["Zn", "8f", 0, 0.2187, 0.0043], ["Zn", "8g", 0.2437, 0.9915, 0.25], ["As", "4a", 0, 0, 0], ["As", "4c", 0, 0.336, 0.25], ["Se", "4c", 0, 0.6641, 0.25]], "relaxed_in": "r²SCAN", "starting_structure": "a calculated one from the Alexandria database"}, "values": {"refractive_index_at_long_wavelengths": 3.3, "electronic_permittivity": 10.9, "refractive_index_at_589_nm": 4.07, "refractive_index_at_589_nm_by_polarisation": {"along a": 3.78, "along b": 4.23, "along c": 4.18}, "birefringence_at_long_wavelengths": 0.292, "birefringence_at_589_nm": 0.455, "abbe_number": null, "onset_of_direct_absorption_at_1_per_μm_eV": 1.43, "onset_above_band_gap_eV": 0.31, "onset_of_direct_absorption_at_10_per_μm_eV": 2.2, "direct_absorption_at_589_nm_per_μm": 7.7, "efficiency_of_an_ideal_solar_cell_0.5_μm_thick_by_direct_absorption_percent": 26.3}, "ground_state": {"method": "r²SCAN", "program": "dft", "energy_above_hull_meV_per_atom": 99, "magnetic_order": "none"}, "notes_on_the_results": {"notes": ["Every transition is moved up by 0.37 eV, which makes the least direct gap 1.15 eV, as in HSE06. The band gap in HSE06 is 1.12 eV, and without phonons nothing is absorbed between the two.", "The transition across r²SCAN's least direct gap, at Γ, is allowed: its Kane energy 2|p|²/m is 3.68 eV, as a mean over polarisations (0.00 along a, 0.00 along b and 11 along c).", "Some polarisation reaches 1 per μm at 1.19 eV, and at 1.55 eV all of them do, a spread of 0.36 eV. By axis, it is first reached at 1.55 eV along a, 1.47 eV along b and 1.19 eV along c.", "Up to 8 eV, the mean ε₂, smoothed by 0.1 eV, has peaks of 13 at 3.0 eV and 14 at 3.9 eV.", "Light of 589 nm lies above the direct gap, so the index there is the real part of a complex one, which we haven't tested and which can change fast with the wavelength. The mean index rises by 0.3233 from 656 to 486 nm, for an Abbe number of 9.5, which doesn't count, since the crystal absorbs at or near those wavelengths.", "Sunlight (AM1.5G) offers 43.6 mA/cm² above the band gap of 1.12 eV, of which a film 500 nm thick on a mirror, with no reflection at its front, absorbs 34.6. With only the radiative loss of a perfect absorber with that gap, a film's efficiency would be 26.3%.", "The remaining notes are on the crystal's structure and ground state.", "At its size, the gap in r²SCAN is typically 20 to 40% too narrow, by our tests, and can be under half the real one."]}, "run_times": {"this_property": ["HSE06 single point with band energies (14 atoms, 48 k-points, bands at 3 k-points): 26 s on 16 vCPUs (AMD EPYC).", "r²SCAN single point with independent-particle optics (14 atoms, 128 k-points, 64-point k-mesh for the optics, 151 bands, k·p interpolation between the k-points): 99 s on 4 vCPUs (AMD EPYC).", "r²SCAN single point with independent-particle optics (14 atoms, 128 k-points, 1 k-point for the optics, 21 empty bands): 35 s on 4 vCPUs (AMD EPYC).", "Together these used 16 vCPU-minutes."]}}